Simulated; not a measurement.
{"formula": "SrMnGa2Ge", "space_group": "P4/mmm", "property": "plasma frequency and Fermi velocity", "method": {"name": "r²SCAN", "program": "The DFT code and BoltzTraP2 26.3.1", "known_error": "In our tests on 28 metals, its plasma frequencies missed the measured ones by 13% in the median and were mostly too high, most of all in the magnets Fe and FeSn, at 1.7 and 2.6 times the measured."}, "notes": ["BoltzTraP2 interpolated the bands from 641 irreducible k-points. The sums over the Fermi surface are at 300 K, without spin–orbit coupling. The plasma frequency is Drude's, unscreened. All electrons are taken to have one mean free path λ, which isn't calculated. Correlations that make electrons heavier are left out.", "These are the figures of the magnetic order that is given, and can change much with that order.", "The remaining notes are on the crystal's structure and ground state.", "r²SCAN can give a metal moments that are too large, or that the real one lacks, and can choose the wrong order."], "structure": {"cell": {"a": 4.728, "c": 4.701}, "sites": [["Sr", "1a", 0, 0, 0], ["Mn", "1d", 0.5, 0.5, 0.5], ["Ga", "2e", 0, 0.5, 0.5], ["Ge", "1c", 0.5, 0.5, 0]], "relaxed_in": "r²SCAN", "starting_structure": "a calculated one from the Alexandria database"}, "values": {"plasma_frequency_eV": 3.04, "rms_fermi_velocity_1e5_m_per_s": 4.96, "resistivity_times_mean_free_path_1e-16_ohm_m2": 27.2, "lowest_plasma_frequency_eV": 2.74, "highest_plasma_frequency_eV": 3.57, "resistivity_times_mean_free_path_along_best_axis_1e-16_ohm_m2": 20.6, "resistivity_times_mean_free_path_along_worst_axis_1e-16_ohm_m2": 32.3}, "ground_state": {"method": "r²SCAN", "program": "dft", "energy_above_hull_meV_per_atom": 197, "magnetic_order": "antiferromagnetic"}, "notes_on_the_results": {"notes": ["The plasma frequency is 2.74 eV in the ab plane and 3.57 along c, with a root mean square of 3.04. On their own k-mesh, these sums have 0.30 states per eV and atom at the Fermi level.", "The resistivity times λ is 32.3 × 10⁻¹⁶ Ω m² in the ab plane and 20.6 along c, with a harmonic mean of 27.2."]}, "run_times": {"this_property": ["r²SCAN single point with band energies, 7 runs (10 atoms, 432 k-points, spin-polarised): from 8 s (bands at 40 k-points) to 84 s (bands at 320 k-points) on 16 vCPUs, summing to 4.8 min.", "BoltzTraP2, band interpolation and Boltzmann transport, 4 runs (10 atoms, 8 bands): from 4 s (40 irreducible k-points) to 7 s (641 irreducible k-points) on 4 vCPUs (Intel Xeon), summing to 20 s.", "Together these used 77 vCPU-minutes."]}}